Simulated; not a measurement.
{"film": "amorphous In–Ga–Zn oxide (In:Ga:Zn = 1:3:6)", "defect": "one H in an oxygen vacancy", "method": "Plane-wave PAW DFT in VASP 6.6.1, with the potentials In_d, Ga_d_GW, Zn, O and H, at 450 eV, in a periodic amorphous cell of about 72 metal atoms, made self-consistent at the one k-point (¼, ¼, ¼). Each run begins with a rough one in PBEsol, which in a charged cell gives a BRMIX warning, as it starts from neutral atoms. Every run is a single point at a structure that r²SCAN relaxed in our DFT code, in a cell that a learned potential had quenched. A defect's structure is a minimum from a search about one site. It needn't be the lowest there, nor its charge the stable one. The cell has one defect for about 100 O, and a uniform background cancels any charge. Its O are matched to the perfect film's by the least movement, which also names any vacant site, and a distance from the defect is from the nearest of that site and its H. r²SCAN and LAK are meta-GGAs, and HSE06 is a screened hybrid. A hyperfine coupling, as ESR or ENDOR sees it, is between the cell's one unpaired electron and a nucleus, with the atoms at rest, scalar relativity and no spin–orbit coupling. It has an isotropic (Fermi contact) part and a dipolar one, and its principal values include both. The core's polarisation is included for O, and left out for the metals. The nuclear g-factors are 5.586 for ¹H, −0.758 for ¹⁷O, 1.231 for ¹¹⁵In, 1.344 for ⁶⁹Ga and 0.350 for ⁶⁷Zn, from PySCF's table. An atom's spin is that within its own sphere, so the atoms' spins add up to less than one, and H's small sphere holds only about 37% of a neutral H atom's. The spread is the share of the atoms over which the spin lies, by the participation ratio of their spins' sizes. The pattern's standard deviation is that in field of all the ESR lines together, resolved splittings included, from the couplings of all the cell's In, Ga and H, taken as those isotopes, over all directions, at a g of 2 and in a much greater field. It isn't one line's width, and where one nucleus gives most of it, ESR may see separate lines. In, Ga and Zn count as bonded to O within 2.65, 2.35 and 2.5 Å, and to H within 2.45, 2.2 and 2.25, and H to O within 1.3.", "film's_making": "The film is modelled by 8 cubic, periodic and stoichiometric cells of 154 atoms, with no surface and no hydrogen of their own. A learned potential cooled each from a melt, at 10 K/ps from 1,900 to 700 K, at no pressure. r²SCAN relaxed the cells to zero pressure, though a cube keeps a shear stress of about 1 GPa, and aged them: it put a vacancy (neutral, and +2) or a proton at each O, or a hydride beside each metal atom, relaxed, undid that and relaxed again, and kept any form that was over 0.04 eV lower with no O–O or metal–metal bond. A wider search can still find lower ones. A sputtered or ALD film isn't made so, and its structure may differ.", "known_errors": "Such a form is almost never the stable one, and many sites have none. Of about 2,100, 99% lay over the mean of the two neighbouring charges in HSE06, and a neutral H atom by 1.7 to 3.2 eV. In eight small radicals in r²SCAN, each element's largest principal values were on average within 3% of those of PySCF with all electrons. In another, whose spin lies in a p orbital of O, r²SCAN's isotropic part there was 50% too large, and HSE06's 4%. At a Zn with spin in its d shell, the core's term that is left out can exceed the isotropic coupling. In six defects' cells in r²SCAN, four k-points moved the largest isotropic coupling by at most 3%, though in three the gap closed, so a larger cell, which wasn't tried, might not hold the electron so. LAK's and HSE06's values are at r²SCAN's structure, and would differ at their own. No second code has repeated a film.", "lab_check": "Against the largest principal values at ten nuclei, of interstitial Zn in ZnSe, H in CaF₂, muonium in MgO and the radicals ZnH, GaO and InO, HSE06's median miss was 5%, with eight within 30%, which passes our bars of 15% and three quarters. r²SCAN's was 5%, and LAK's 6%. But the only Ga and In among them, in GaO and InO, were 46 and 68% too small in HSE06, 30 and 44% in r²SCAN, and 10 and 12% in LAK. We found no measured coupling of a vacancy, or in a film.", "series": "Hyperfine couplings: single H atoms in oxygen vacancies in amorphous In–Ga–Zn oxide (In:Ga:Zn = 1:3:6)", "cell": {"name": "cell 7, site 73", "atoms_with_no_defect": "In7 Ga21 Zn42 O84", "side_Å": 12.59, "film's_density_g/cm³": 5.44}, "charge": "0", "hydrogen_is": "H on metal", "metals_about_the_vacant_site_in_the_perfect_film": "Zn4", "atoms_within_4_Å_of_the_defect_or_described_below,_by_their_numbers_in_this_cell,_xyz_in_Å": "the vacant site: 0.23 -0.92 0.52; H 153: 0.00 0.00 0.00; Zn 56: 1.42 0.88 0.32; Zn 64: -1.59 -0.63 -0.12; Zn 66: 0.83 -2.75 0.11; Zn 38: 0.74 -1.51 2.38; O 138: 2.08 0.04 2.05; O 119: 2.57 -2.08 -0.22; O 125: -0.24 -0.04 -2.72; O 110: -2.26 0.30 1.60; O 95: -2.48 0.72 -1.28; O 70: 2.31 0.80 -1.53; O 113: -2.01 -2.55 -0.63; Ga 14: -1.21 1.48 -2.40; O 86: 1.29 2.64 1.08; Zn 36: 3.25 -1.44 1.44; O 117: -0.40 -1.00 3.82; O 133: -0.25 2.93 -1.84; O 107: 0.56 -3.79 -1.54; Ga 18: -2.12 -0.63 3.18; O 135: 2.31 -2.75 2.78; Zn 46: 3.12 -1.04 -1.65; O 126: 0.85 -4.50 0.98; In 5: -0.09 3.70 0.06; Zn 50: 1.49 0.49 -3.37; Ga 19: -2.94 2.05 1.57; Ga 10: -1.23 -3.64 -1.94", "about_this_form": ["In r²SCAN this form's highest filled level lies over the conduction edge or within 0.3 eV of it, so in a larger cell the band may take its electrons."], "electrons": "one more than O²⁻, OH⁻, H⁻ and H₂ need", "spin's_spread": {"r²SCAN": 0.049, "LAK": 0.048, "HSE06": 0.043}, "atom_with_the_most_spin_in_its_sphere": {"r²SCAN": "Zn 38", "LAK": "Zn 38", "HSE06": "Zn 38"}, "nuclei,_which_are_any_H_and_the_atoms_with_the_most_spin_or_contact_density": [{"nucleus": "¹H of atom 153", "neighbours_(and_how_many_O_each_metal_has)": "Zn at 1.70 Å (3 O), Zn at 1.71 Å (3 O); nearest O at 2.73 and 2.79 Å", "spin_in_s,_p_and_d": {"r²SCAN": "0.028 0.001 0.000", "LAK": "0.027 0.001 0.000", "HSE06": "0.026 0.001 0.000"}, "isotropic_coupling_MHz": {"r²SCAN": 110, "LAK": 107, "HSE06": 99}, "principal_values_MHz": {"r²SCAN": [106, 108, 115], "LAK": [103, 105, 112], "HSE06": [95, 97, 105]}}, {"nucleus": "⁶⁷Zn of atom 38", "neighbours": "O at 1.91, 2.04 and 2.08 Å; nearest metal Zn at 2.58 Å", "from_the_defect_Å": 2.01, "in_the_perfect_film": "O at 1.90, 1.98, 2.03 and 2.04 Å; nearest metal Zn at 2.69 Å", "moved_from_there_Å": 0.25, "spin_in_s,_p_and_d": {"r²SCAN": "0.090 0.064 0.002", "LAK": "0.094 0.068 -0.001", "HSE06": "0.096 0.065 0.003"}, "isotropic_coupling_MHz": {"r²SCAN": 418, "LAK": 417, "HSE06": 430}, "principal_values_MHz": {"r²SCAN": [406, 408, 440], "LAK": [404, 406, 440], "HSE06": [418, 419, 453]}}, {"nucleus": "⁶⁷Zn of atom 66", "neighbours": "O at 1.89, 1.96 and 1.97 Å; nearest metal Zn at 2.58 Å", "from_the_defect_Å": 1.96, "in_the_perfect_film": "O at 1.92, 1.94, 1.97 and 1.99 Å; nearest metal Zn at 2.88 Å", "moved_from_there_Å": 0.3, "spin_in_s,_p_and_d": {"r²SCAN": "0.059 0.054 0.011", "LAK": "0.062 0.058 0.008", "HSE06": "0.063 0.056 0.010"}, "isotropic_coupling_MHz": {"r²SCAN": 268, "LAK": 268, "HSE06": 275}, "principal_values_MHz": {"r²SCAN": [257, 260, 287], "LAK": [256, 259, 288], "HSE06": [264, 267, 295]}}, {"nucleus": "¹⁷O of atom 119", "neighbours_(and_how_many_O_each_metal_has)": "Zn at 1.86 Å (4 O), Zn at 1.89 Å (3 O), Zn at 1.90 Å (4 O)", "from_the_defect_Å": 2.72, "in_the_perfect_film": "Zn at 1.87 Å (4 O), Zn at 1.91 Å (4 O), Zn at 1.92 Å (4 O)", "moved_from_there_Å": 0.37, "spin_in_s,_p_and_d": {"r²SCAN": "0.004 0.045 0.000", "LAK": "0.004 0.045 0.000", "HSE06": "0.004 0.044 0.000"}, "isotropic_coupling_MHz": {"r²SCAN": -35.9, "LAK": -37.4, "HSE06": -35.6}, "principal_values_MHz": {"r²SCAN": [-26.8, -27.3, -53.5], "LAK": [-28.9, -29.2, -54.1], "HSE06": [-26.5, -27.0, -53.2]}}, {"nucleus": "¹⁷O of atom 126", "neighbours_(and_how_many_O_each_metal_has)": "Ga at 1.84 Å (4 O), Ga at 1.84 Å (4 O), Zn at 1.96 Å (3 O)", "from_the_defect_Å": 3.66, "in_the_perfect_film": "Ga at 1.83 Å (4 O), Ga at 1.84 Å (4 O), Zn at 1.99 Å (4 O)", "moved_from_there_Å": 0.2, "spin_in_s,_p_and_d": {"r²SCAN": "0.005 0.033 0.000", "LAK": "0.005 0.035 0.000", "HSE06": "0.005 0.031 0.000"}, "isotropic_coupling_MHz": {"r²SCAN": -48.2, "LAK": -49.0, "HSE06": -47.4}, "principal_values_MHz": {"r²SCAN": [-41.5, -41.5, -61.7], "LAK": [-42.3, -42.3, -62.4], "HSE06": [-40.8, -41.0, -60.4]}}, {"nucleus": "⁶⁷Zn of atom 56", "neighbours": "O at 1.92, 2.03 and 2.06 Å; H at 1.70 Å; nearest metal Zn at 3.16 Å", "from_the_defect_Å": 1.7, "in_the_perfect_film": "O at 1.92, 2.03, 2.04 and 2.07 Å; nearest metal Zn at 2.93 Å", "moved_from_there_Å": 0.15, "spin_in_s,_p_and_d": {"r²SCAN": "0.007 0.009 0.004", "LAK": "0.007 0.009 0.004", "HSE06": "0.006 0.008 0.003"}, "isotropic_coupling_MHz": {"r²SCAN": 30.0, "LAK": 28.7, "HSE06": 27.9}, "principal_values_MHz": {"r²SCAN": [27.8, 28.0, 34.1], "LAK": [26.5, 26.7, 32.8], "HSE06": [26.0, 26.1, 31.6]}}, {"nucleus": "⁶⁷Zn of atom 64", "neighbours": "O at 1.99, 2.04 and 2.06 Å; H at 1.71 Å; nearest metal Ga at 3.13 Å", "from_the_defect_Å": 1.71, "in_the_perfect_film": "O at 1.97, 1.99, 2.02 and 2.09 Å; nearest metal Ga at 3.20 Å", "moved_from_there_Å": 0.11, "spin_in_s,_p_and_d": {"r²SCAN": "-0.004 0.001 0.008", "LAK": "-0.005 0.000 0.009", "HSE06": "-0.004 0.002 0.007"}, "isotropic_coupling_MHz": {"r²SCAN": -16.9, "LAK": -19.1, "HSE06": -16.2}, "principal_values_MHz": {"r²SCAN": [-14.4, -17.0, -19.3], "LAK": [-16.6, -19.3, -21.5], "HSE06": [-13.8, -16.4, -18.4]}}], "ESR_pattern's_standard_deviation_mT": {"whole": {"r²SCAN": 3.5, "LAK": 2.8, "HSE06": 2.7}, "without_the_nucleus_that_adds_most": {"r²SCAN": 2.9, "LAK": 2.0, "HSE06": 2.0}}, "run_times": ["r²SCAN single point with spin, and hyperfine couplings, in VASP (154 atoms): 1,613 s on 16 vCPUs (AMD EPYC).", "LAK single point with spin, and hyperfine couplings, in VASP (154 atoms): 2,265 s on 16 vCPUs (AMD EPYC).", "HSE06 single point with spin, and hyperfine couplings, in VASP (154 atoms): 3,961 s on 32 vCPUs (Intel Xeon)."]}